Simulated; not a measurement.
{"material": "amorphous SiO₂/largely crystalline HfO₂ with an oxide layer of 75% Lu and 25% Ti", "family": "dipole layers between amorphous silica and largely crystalline hafnia", "design": {"dopant": "Lu", "codopant": "Ti", "share": 25}, "added_cations_1e14_per_cm2": {"Lu": 5.44, "Ti": 1.81}, "method": "Learned potentials made this structure. NEP89 quenched the two films, and PET-MAD relaxed them, and then, with every mass set to 25 u, melted the middle of the stack at 5000 K, held it at 3200 K for 4.5 ps, cooled it to 1400 K in 9 ps and then to 100 K, and relaxed it. r²SCAN at 500 eV (PAW, Γ point, dipole correction) then relaxed it for up to 12 steps, towards 0.12 eV/Å. Atoms tagged 0 stayed where the potentials put them, and those tagged 2 moved as one body. The undoped stacks' and crystalline oxides' values were calculated beforehand in the DFT code, with the same PAW files. A threshold shift is the vacuum step of a blank, which is the same stack with a layer of HfO₂, less this stack's.", "check_against_measurements": "This method missed its check: for six elements, differences between mean shifts were 0.32 V off, where 0.25 was allowed and predicting no change gives 0.44. That supports a large change's direction, and not its size. The other quantities are unchecked. No measured shift was compared for Lu. Measured with Ti alone, in other stacks: about +0.25 V for 1 nm of its oxide (Maeng et al., Applied Physics Letters 96, 082905, 2010).", "limits": "There is no silicon channel, gate metal or fixed charge, and the layer was put at the interface by hand. The potentials have no explicit long-range electrostatics. PET-MAD's energies favour large dipoles more than r²SCAN's do, so it probably exaggerates differences between layers. The slab's free faces can set its gap. The melt's height is fixed by an assumed volume for each oxide, which the added thickness mostly repeats.", "note": "This is one small glass. Its step scatters from glass to glass by 0.6 to 1.2 V, depending on the layer, so only the mean of many is a prediction. A state's shares are as the DFT code divides it among the atoms, and another division would give other shares.", "zero_of_the_shifts": "The blank only adds HfO₂ to HfO₂, which should shift nothing, yet its vacuum step lies 0.26 ± 0.05 V from that of the stack with no layer, for an unknown cause. So the zero of these shifts is unsure by about that much, and those from the blank were mostly more negative than the measured ones. This layer's mean shift is negative from the blank and positive from the stack with no layer, so the calculation doesn't show which way it moves a threshold.", "threshold_shift_of_all_cells_V": {"mean": -0.221, "standard_error": 0.071, "cells": 128, "mean_from_the_stack_with_no_layer": 0.044}, "r2SCAN": {"vacuum_step_hafnia_less_silica_eV": -1.134, "slab_gap_eV": 3.541, "highest_filled_state_shares": {"O": 0.91, "Si": 0.0, "Hf": 0.04, "Lu": 0.04, "Ti": 0.0}, "lowest_empty_state_shares": {"O": 0.23, "Si": 0.01, "Hf": 0.04, "Lu": 0.01, "Ti": 0.71}, "threshold_shift_V": -0.425, "largest_force_left_eV_per_angstrom": 0.087, "dopants": {"Lu": {"effective_coordination_number": 5.66, "oxygen_bond_angstrom": 2.217, "share_of_its_oxygens_on_Si": 0.4, "share_of_its_oxygens_on_Hf": 0.67}, "Ti": {"effective_coordination_number": 4.57, "oxygen_bond_angstrom": 1.892, "share_of_its_oxygens_on_Si": 0.2, "share_of_its_oxygens_on_Hf": 0.8}}, "Si_O_Si_bridges": 42, "oxygens_on_one_Si": 12, "O_O_bonds": 0}, "structure_from_the_learned_potentials": {"cell_angstrom": [10.5, 10.5, 29.0], "elements": "O O Si O O O O Si Si O O Si O O O Si O O Si Si Si O O Si O O O Si O O Si Si O O O O O Si Si O O O Si Si O O Si O O Si O O O O O O O O O Si O Si Si O O O O Si Si O O Si O Hf O Hf O Hf Hf O O Hf Hf O O O O Hf O O O O O O O Hf O Hf O Hf O Hf O O Hf O O Hf O O O Hf O Hf O O O O O Hf O O O Hf O O O O Hf Hf O Hf Hf Hf O O O Hf O O O O O Hf O O O Lu O O Ti O O Lu Lu Lu O O O Lu Ti Lu O O O", "tags": "011101000101001110010010000011001100010010101110111010100001101011110111112211121121222211222112111112122111222222221111121112121221121222211222111111111111111111111", "positions_angstrom": [[2.293, 9.936, 7.409], [10.146, 0.613, 11.33], [8.424, 8.002, 11.726], [2.794, 5.085, 11.122], [10.026, 10.475, 7.614], [0.761, 5.893, 12.616], [7.614, 9.796, 6.305], [3.198, 8.731, 6.814], [0.568, 2.601, 8.882], [5.656, 9.954, 15.239], [9.346, 1.275, 5.517], [4.396, 1.734, 11.47], [1.461, 1.271, 8.89], [9.196, 4.045, 5.648], [7.208, 6.082, 14.581], [6.414, 6.502, 10.006], [7.517, 9.102, 12.448], [6.15, 9.936, 8.461], [1.002, 10.329, 8.308], [5.653, 6.045, 14.224], [3.392, 6.002, 7.69], [3.493, 7.612, 7.967], [9.065, 4.36, 13.476], [0.441, 7.893, 6.014], [5.853, 1.203, 6.499], [0.282, 7.858, 7.656], [1.754, 5.787, 7.757], [6.083, 5.442, 6.956], [7.744, 7.415, 10.348], [5.713, 2.141, 12.316], [0.398, 6.431, 8.466], [9.341, 2.633, 6.438], [6.514, 5.128, 10.844], [3.89, 2.819, 10.405], [2.081, 8.043, 5.742], [0.166, 2.857, 7.34], [4.703, 9.292, 6.332], [3.042, 4.072, 9.897], [6.062, 10.117, 6.844], [10.09, 9.16, 5.433], [5.179, 6.82, 12.916], [6.029, 2.026, 8.96], [1.726, 6.277, 11.369], [9.2, 10.286, 6.209], [1.013, 9.486, 9.713], [1.522, 3.725, 9.474], [2.06, 0.599, 13.351], [9.614, 5.577, 7.87], [8.42, 2.326, 12.134], [4.39, 7.802, 11.884], [9.678, 2.527, 9.742], [6.267, 6.156, 8.399], [4.515, 9.155, 12.79], [4.55, 5.86, 6.489], [3.168, 1.37, 12.428], [10.116, 6.56, 5.502], [7.469, 5.895, 6.183], [5.995, 3.833, 6.96], [8.076, 2.392, 7.417], [6.26, 0.565, 9.613], [5.054, 0.397, 10.705], [9.087, 5.544, 6.294], [8.958, 1.556, 10.832], [3.85, 4.76, 8.66], [1.522, 9.852, 12.43], [0.743, 6.502, 10.049], [5.134, 7.474, 10.474], [0.449, 9.731, 11.214], [6.465, 2.39, 7.442], [7.743, 0.613, 10.26], [9.924, 8.531, 11.436], [9.836, 5.793, 13.421], [6.094, 4.501, 19.961], [9.6, 3.11, 18.185], [4.399, 0.345, 21.558], [7.891, 1.607, 23.137], [5.963, 6.903, 19.148], [0.762, 5.858, 19.454], [4.395, 3.993, 15.648], [6.137, 2.758, 23.566], [5.043, 2.027, 15.024], [7.832, 0.485, 19.474], [9.637, 4.192, 22.034], [3.74, 9.666, 17.122], [4.398, 5.594, 21.552], [9.644, 0.316, 23.511], [0.887, 0.35, 21.553], [4.393, 6.854, 23.134], [2.275, 7.622, 15.983], [3.091, 2.462, 16.456], [9.646, 8.007, 23.564], [7.894, 8.323, 21.75], [4.396, 8.321, 21.745], [6.139, 9.652, 19.9], [0.895, 4.65, 17.751], [4.392, 1.607, 23.137], [9.553, 1.662, 19.658], [2.42, 3.243, 18.23], [0.672, 7.117, 17.753], [8.087, 5.178, 16.154], [5.285, 4.482, 13.846], [0.888, 1.607, 23.135], [7.956, 4.414, 18.189], [0.888, 3.074, 21.744], [0.89, 6.858, 23.13], [2.68, 9.643, 19.79], [6.106, 1.658, 19.812], [0.843, 0.575, 19.419], [6.147, 0.316, 23.508], [4.39, 3.068, 21.742], [2.64, 5.565, 23.496], [9.644, 9.444, 22.037], [7.886, 5.6, 21.553], [2.639, 4.188, 22.031], [7.888, 3.073, 21.746], [0.882, 5.598, 21.55], [9.33, 3.528, 16.111], [4.237, 4.339, 17.88], [9.515, 6.945, 19.736], [7.007, 0.53, 16.357], [2.537, 4.459, 19.91], [2.641, 8.005, 23.562], [0.74, 9.752, 17.906], [4.562, 0.335, 19.409], [9.883, 4.346, 19.858], [6.141, 5.565, 23.51], [9.565, 9.695, 19.902], [6.141, 8.006, 23.567], [4.414, 5.758, 19.466], [6.146, 9.44, 22.039], [7.899, 0.349, 21.555], [2.316, 8.526, 17.946], [7.714, 5.993, 19.412], [6.139, 4.192, 22.036], [2.868, 1.652, 19.36], [9.638, 2.758, 23.564], [2.641, 0.315, 23.504], [7.892, 6.854, 23.138], [2.64, 2.756, 23.562], [8.239, 6.731, 17.416], [2.493, 4.914, 15.556], [0.893, 8.324, 21.74], [9.637, 5.566, 23.506], [2.644, 9.44, 22.037], [5.285, 1.14, 17.486], [8.769, 6.734, 12.681], [4.735, 6.475, 15.467], [9.458, 8.398, 18.134], [0.802, 2.028, 17.934], [6.327, 4.124, 16.279], [1.273, 6.046, 16.134], [2.78, 6.923, 19.144], [7.914, 0.985, 14.676], [6.18, 3.164, 18.301], [6.292, 0.057, 13.192], [3.995, 8.53, 14.996], [7.892, 9.825, 17.648], [7.879, 1.86, 17.765], [2.894, 0.004, 14.665], [6.951, 3.927, 12.427], [3.995, 0.941, 15.971], [9.532, 2.364, 14.2], [10.197, 6.105, 15.028], [2.764, 7.488, 11.741], [0.896, 1.559, 13.872]]}, "structure_after_r2SCAN": {"cell_angstrom": [10.5, 10.5, 29.0], "elements": "O O Si O O O O Si Si O O Si O O O Si O O Si Si Si O O Si O O O Si O O Si Si O O O O O Si Si O O O Si Si O O Si O O Si O O O O O O O O O Si O Si Si O O O O Si Si O O Si O Hf O Hf O Hf Hf O O Hf Hf O O O O Hf O O O O O O O Hf O Hf O Hf O Hf O O Hf O O Hf O O O Hf O Hf O O O O O Hf O O O Hf O O O O Hf Hf O Hf Hf Hf O O O Hf O O O O O Hf O O O Lu O O Ti O O Lu Lu Lu O O O Lu Ti Lu O O O", "tags": "011101000101001110010010000011001100010010101110111010100001101011110111112211121121222211222112111112122111222222221111121112121221121222211222111111111111111111111", "positions_angstrom": [[2.293, 9.936, 7.409], [10.111, 0.57, 11.298], [8.368, 7.916, 11.716], [2.785, 5.083, 11.108], [10.026, 10.475, 7.614], [0.761, 5.863, 12.597], [7.614, 9.796, 6.305], [3.198, 8.731, 6.814], [0.568, 2.601, 8.882], [5.527, 9.657, 15.125], [9.346, 1.275, 5.517], [4.324, 1.676, 11.447], [1.461, 1.271, 8.89], [9.196, 4.045, 5.648], [6.941, 5.476, 14.134], [6.384, 6.406, 10.016], [7.409, 8.991, 12.389], [6.15, 9.936, 8.461], [1.002, 10.329, 8.308], [5.336, 5.733, 14.117], [3.392, 6.002, 7.69], [3.493, 7.612, 7.967], [9.135, 4.226, 13.293], [0.441, 7.893, 6.014], [5.853, 1.203, 6.499], [0.282, 7.858, 7.656], [1.754, 5.787, 7.757], [6.083, 5.442, 6.956], [7.726, 7.27, 10.357], [5.647, 2.074, 12.277], [0.398, 6.431, 8.466], [9.341, 2.633, 6.438], [6.416, 5.036, 10.855], [3.814, 2.777, 10.403], [2.081, 8.043, 5.742], [0.166, 2.857, 7.34], [4.703, 9.292, 6.332], [3.028, 4.064, 9.889], [6.062, 10.117, 6.844], [10.09, 9.16, 5.433], [4.702, 6.791, 13.074], [6.029, 2.026, 8.96], [1.677, 6.243, 11.322], [9.2, 10.286, 6.209], [0.995, 9.456, 9.68], [1.506, 3.738, 9.464], [2.0, 0.42, 13.298], [9.614, 5.577, 7.87], [8.334, 2.233, 12.074], [4.253, 7.764, 11.808], [9.67, 2.508, 9.733], [6.267, 6.156, 8.399], [4.437, 9.129, 12.638], [4.55, 5.86, 6.489], [3.114, 1.227, 12.405], [10.116, 6.56, 5.502], [7.469, 5.895, 6.183], [5.995, 3.833, 6.96], [8.076, 2.392, 7.417], [6.234, 0.562, 9.602], [4.997, 0.368, 10.645], [9.087, 5.544, 6.294], [8.927, 1.507, 10.777], [3.85, 4.76, 8.66], [1.426, 9.714, 12.376], [0.663, 6.45, 10.046], [5.112, 7.348, 10.512], [0.373, 9.663, 11.156], [6.465, 2.39, 7.442], [7.731, 0.554, 10.206], [9.824, 8.487, 11.335], [9.823, 5.685, 13.347], [5.881, 4.166, 19.764], [9.384, 2.789, 18.011], [4.165, -0.029, 21.352], [7.657, 1.233, 22.931], [5.71, 6.557, 18.94], [0.545, 5.51, 19.267], [4.185, 3.568, 15.468], [5.903, 2.384, 23.36], [4.881, 1.659, 14.846], [7.615, 0.141, 19.289], [9.403, 3.819, 21.829], [3.599, 9.407, 17.108], [4.164, 5.221, 21.347], [9.41, -0.057, 23.305], [0.654, -0.024, 21.348], [4.159, 6.481, 22.928], [2.212, 7.315, 15.869], [2.892, 2.065, 16.273], [9.413, 7.634, 23.358], [7.66, 7.949, 21.545], [4.162, 7.948, 21.54], [5.922, 9.295, 19.69], [0.708, 4.326, 17.558], [4.158, 1.233, 22.931], [9.334, 1.32, 19.477], [2.208, 2.884, 18.03], [0.503, 6.803, 17.589], [7.832, 4.853, 15.946], [4.796, 4.266, 13.656], [0.655, 1.234, 22.93], [7.738, 4.118, 17.973], [0.654, 2.7, 21.538], [0.656, 6.484, 22.925], [2.429, 9.286, 19.623], [5.894, 1.306, 19.622], [0.614, 0.223, 19.222], [5.914, -0.057, 23.303], [4.157, 2.695, 21.536], [2.406, 5.191, 23.29], [9.41, 9.071, 21.832], [7.653, 5.227, 21.348], [2.406, 3.814, 21.826], [7.654, 2.7, 21.54], [0.648, 5.224, 21.345], [9.12, 3.279, 15.925], [4.041, 3.955, 17.691], [9.276, 6.583, 19.501], [6.88, 0.25, 16.188], [2.313, 4.092, 19.707], [2.407, 7.631, 23.356], [0.548, 9.42, 17.695], [4.349, -0.039, 19.181], [9.667, 3.99, 19.662], [5.908, 5.191, 23.304], [9.352, 9.333, 19.696], [5.907, 7.633, 23.362], [4.182, 5.39, 19.268], [5.913, 9.066, 21.834], [7.665, -0.024, 21.35], [2.133, 8.205, 17.803], [7.459, 5.669, 19.213], [5.906, 3.818, 21.831], [2.66, 1.29, 19.142], [9.405, 2.385, 23.358], [2.407, -0.058, 23.299], [7.659, 6.481, 22.932], [2.406, 2.383, 23.356], [7.969, 6.43, 17.154], [2.363, 4.6, 15.43], [0.659, 7.951, 21.534], [9.404, 5.192, 23.3], [2.41, 9.067, 21.831], [5.158, 0.827, 17.313], [8.763, 6.729, 12.755], [4.772, 6.239, 15.519], [9.255, 8.054, 17.908], [0.572, 1.7, 17.757], [6.129, 3.738, 16.043], [1.16, 5.752, 16.022], [2.564, 6.572, 18.986], [7.804, 0.782, 14.536], [5.975, 2.827, 18.12], [6.162, -0.036, 13.095], [3.945, 8.195, 14.835], [7.72, 9.512, 17.456], [7.699, 1.559, 17.592], [2.756, -0.328, 14.572], [6.895, 3.86, 12.444], [3.857, 0.568, 15.86], [9.454, 2.162, 14.04], [10.106, 5.917, 14.962], [2.65, 7.518, 11.562], [0.865, 1.404, 13.84]]}, "run_times": ["melt and quench of 2 cells with the learned potential PET-MAD, 64 runs (165 atoms): 2,186 to 5,502 s each on 4 vCPUs (AMD EPYC, Intel Xeon).", "r²SCAN relaxation, 128 runs (165 atoms): 105 to 862 s each on 16 vCPUs (AMD EPYC, Intel Xeon).", "HSE06 single point, 4 runs (165 atoms): 472 to 562 s each on 16 vCPUs (AMD EPYC)."]}